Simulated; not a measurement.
{"property": "core-level binding energies and their shifts (XPS)", "surface": "bare Mo(110)", "species": "What this step leaves on the surface.", "step": "Dissociative adsorption, on bare Mo(110): HfCl₄ dissociates at its bond to Cl", "equation": "HfCl₄ → HfCl₃* + Cl*", "notation": "A star marks what is bound to the surface.", "molecules": ["HfCl₄, hafnium tetrachloride"], "structure_from": "r²SCAN+rVV10 in our DFT code relaxed it, after a search with a learned potential. In that functional the step's energy is -3.23 eV, where a negative one is downhill. That doesn't show that the step occurs, and the product may have lower forms.", "series": ["Core levels after a step on several surfaces: HfCl₄ dissociates at its bond to Cl, changing the surface", "Core levels after a step on bare Mo(110): MCl₄ dissociates at its bond to Cl, changing the central atom M", "Core levels after a step on bare Mo(110): HfL₄ dissociates at its bond to L, changing the ligand L"], "slab": "The slab was cut from the bulk crystal, with 4 atomic layers. The lowest 2 are held at the bulk's places. Here its cell has 64 Mo, Hf and 4 Cl in all, on 1.12 nm², which makes 0.89 of the added species per nm².", "definition": "A binding energy is the energy that takes one electron out of that atom's core shell, with the other electrons relaxed and the nuclei held, as in the main line of an X-ray photoelectron spectrum (XPS). It counts from the Fermi level. For a shift from a gas, the clean face's work function is added. A shift is this line less the other, so that a positive one is a higher binding energy. Its initial-state part is the change in the depth of the shell's Kohn–Sham level without a hole, and its final-state part is the rest, which is negative where the hole is better screened. Satellites, multiplets and vibrations are left out.", "method": "Plane-wave PAW DFT in VASP 6.6.1, in r²SCAN, RPBE and PBEsol, all on that one structure, with a cutoff of 450 eV, real-space projectors, Gaussian smearing of 0.15 eV, a Γ-centred 3×3 mesh, and the Coulomb kernel cut off across the vacuum. The PAW files are Mo_sv, Hf_sv_GW and Cl_GW. Each energy is the difference of two self-consistent total energies, with and without the hole (ΔSCF). The hole is spherical and has no spin, and the rest of the core is frozen. The runs have no spin. The electron goes to the Fermi level. Our own classical correction, for a charge and its mirror image with the calculated dipole, takes out the repulsion of the hole's periodic images. Charges are Bader's, from critic2, and count the hole's own. They're only a rough guide to a shift, since a hole makes its atom's basin swell, and the border between two atoms of one element moves easily. So a species' gain of Bader electrons overstates what the hole draws from the slab, most of all where its atom is bonded to the surface. A bond here is a distance within about 0.4 Å of the sum of two covalent radii.", "scale": "The calculation gives only differences, so each functional is made to match one measured line of each element, which no shift depends on: Hf 4f7/2 at 14.2 eV from the Fermi level in hafnium (as given by the X-Ray Data Booklet); Cl 2p3/2 at 207.39 eV in HCl gas (as given by Beach, 1985); Mo 3d5/2 at 227.9 eV from the Fermi level in molybdenum (as given by the X-Ray Data Booklet).", "known_errors": "Our lab check was on faces of metals, clean and with atoms or small molecules. r²SCAN missed 19 measured shifts of the substrate's own top atoms by 0.07 eV on average, or 20% of their mean size (RPBE by 0.06 eV and PBEsol by 0.06 eV), and by 0.1 at most, and had the right sign in 15 of the 15 of 0.2 eV or more. It missed 34 binding energies by 0.20 eV on average, or 0.05% (RPBE by 0.26 eV and PBEsol by 0.27 eV), and by 0.7 at most. In a change of those from one species or surface to another it missed by 0.29 eV, or 23% of the changes' mean size. That met our own marks. It had no case like this one, with such a species on this sort of substrate, so these values' errors may be larger. A transition metal's own line in a compound is less sure: r²SCAN missed 6 measured shifts of Ti, Cr, Fe and Co between gases by 0.45 eV on average, or 18% (HSE06 by 0.30 eV). The scale of Hf is set in a metallic crystal, and carries over to other materials less well. On such scales r²SCAN's binding energies of gases were off from measurements by -0.1 to +0.1 eV for Sn, -1.2 to -0.3 eV for Ti, -1.1 to -0.3 eV for Cr, +0.3 to +0.4 eV for Fe and +0.2 to +0.9 eV for Co (at most 0.3%), and no other element was tested. A distance between such a line and another element's has that error too, and shifts between like compounds should be surer. On the molecules by which we chose the PAW files, r²SCAN's shifts differed on average from those of all-electron PySCF, whose whole core relaxes, by 0.04 eV for Hf (2%; 3 molecules; 0.25 eV in the final-state part alone), 0.09 eV for Cl (3%; 7 molecules; 0.03 eV in the final-state part alone) and 0.17 eV for Mo (3%; 4 molecules; 0.04 eV in the final-state part alone). In tests on Al, Cu or Ru, a line moved by 0.02 eV on average and 0.07 at most with the holes twice as far apart, at the same coverage (6 holes, in PBEsol); by 0.01 eV on average and 0.02 at most with a finer k-mesh (6 holes, in PBEsol); by 0.04 eV on average and 0.14 at most with a cutoff of 600 eV and exact projectors (6 holes, in r²SCAN). At the top of a tall species the holes' distance moved one by 0.11 eV. No thicker slab of a metal was tested. No shift of a surface species from a free molecule was checked against measurements, and such a one also has the error of the face's vacuum level. The lines are for this coverage, and include the field of the species in the other cells. In three PBEsol tests outside metals, a quarter of the coverage moved a line by 0.14 to 0.37 eV, or 14 to 27% of the species' change to the vacuum level. A line also depends on its structure: bonds 0.02 Å shorter moved one molecule's Hf 4f by 0.22 eV.", "substrate": {"about": "Its own lines are of a hole in a supercell of 64 atoms of the bulk crystal, at the slab's calculated lattice. The scales' crystals have lattices of their own, so even a pure metal's line can differ a little from the one that sets its scale.", "binding_energy_eV": {"Mo 3d5/2": {"r²SCAN": 227.9, "RPBE": 227.9, "PBEsol": 227.9}}, "clean_face's_work_function_eV": {"r²SCAN": 4.63, "RPBE": 4.45, "PBEsol": 4.74}, "work_function_with_the_species_in_r²SCAN_eV": 4.71}, "lines": [{"line": "Hf 4f7/2", "atom": "Hf1", "which_is": "Hf in Cl3Hf, bonded to 3 Cl, and to 4 Mo of the surface", "atoms_like_it_with_itself": 1, "bond_lengths_ang": {"Cl": [2.34, 2.43, 2.43], "surface Mo": [2.75, 3.05, 3.13, 3.28]}, "height_over_the_clean_face's_outermost_heavy_atom_ang": 2.4, "binding_energy_eV": {"r²SCAN": 15.44, "RPBE": 15.37, "PBEsol": 15.31}, "shifts": [{"from": "free HfCl4's Hf bonded to 4 Cl", "eV": {"r²SCAN": -4.19, "RPBE": -4.1, "PBEsol": -3.84}, "initial-state_part_in_r²SCAN_eV": -1.03, "final-state_part_in_r²SCAN_eV": -3.16}], "in_r²SCAN": {"bader_charge_without_and_with_the_hole_e": [1.76, 1.3], "species'_gain_of_bader_electrons_with_the_hole": 1.3, "correction_for_the_hole's_images_already_included_eV": 0.0}}, {"line": "Cl 2p3/2", "atom": "Cl2", "which_is": "Cl, bonded to 3 Mo of the surface", "atoms_like_it_with_itself": 1, "bond_lengths_ang": {"surface Mo": [2.51, 2.56, 2.56]}, "height_over_the_clean_face's_outermost_heavy_atom_ang": 1.9, "binding_energy_eV": {"r²SCAN": 199.38, "RPBE": 199.42, "PBEsol": 199.46}, "shifts": [{"from": "free HfCl4's Cl bonded to Hf", "eV": {"r²SCAN": -2.11, "RPBE": -2.16, "PBEsol": -1.94}, "initial-state_part_in_r²SCAN_eV": 0.85, "final-state_part_in_r²SCAN_eV": -2.96}], "in_r²SCAN": {"bader_charge_without_and_with_the_hole_e": [-0.65, -0.12], "species'_gain_of_bader_electrons_with_the_hole": 0.54, "correction_for_the_hole's_images_already_included_eV": 0.0}}, {"line": "Cl 2p3/2", "atom": "Cl3", "which_is": "Cl in Cl3Hf, bonded to Hf, and to Mo of the surface", "atoms_like_it_with_itself": 2, "bond_lengths_ang": {"Hf": [2.43], "surface Mo": [2.58]}, "height_over_the_clean_face's_outermost_heavy_atom_ang": 2.7, "binding_energy_eV": {"r²SCAN": 199.2, "RPBE": 199.23, "PBEsol": 199.23}, "shifts": [{"from": "free HfCl4's Cl bonded to Hf", "eV": {"r²SCAN": -2.3, "RPBE": -2.35, "PBEsol": -2.17}, "initial-state_part_in_r²SCAN_eV": 0.32, "final-state_part_in_r²SCAN_eV": -2.62}], "in_r²SCAN": {"bader_charge_without_and_with_the_hole_e": [-0.66, -0.07], "species'_gain_of_bader_electrons_with_the_hole": 0.64, "range_of_the_like_atoms'_initial-state_shifts_from_this_one_eV": [0.0, 0.19], "correction_for_the_hole's_images_already_included_eV": -0.01}}, {"line": "Cl 2p3/2", "atom": "Cl4", "which_is": "Cl in Cl3Hf, bonded to Hf", "atoms_like_it_with_itself": 1, "bond_lengths_ang": {"Hf": [2.34]}, "height_over_the_clean_face's_outermost_heavy_atom_ang": 4.0, "doubt": "The hole draws much of an electron from the slab, although it lies over 4 Å above the surface. That state may be weak in a spectrum, whose main line would then lie higher.", "binding_energy_eV": {"r²SCAN": 198.83, "RPBE": 198.87, "PBEsol": 198.85}, "shifts": [{"from": "free HfCl4's Cl bonded to Hf", "eV": {"r²SCAN": -2.66, "RPBE": -2.71, "PBEsol": -2.55}, "initial-state_part_in_r²SCAN_eV": -0.65, "final-state_part_in_r²SCAN_eV": -2.01}], "in_r²SCAN": {"bader_charge_without_and_with_the_hole_e": [-0.64, 0.02], "species'_gain_of_bader_electrons_with_the_hole": 0.76, "correction_for_the_hole's_images_already_included_eV": -0.09}}, {"line": "Mo 3d5/2", "atom": "Mo5", "which_is": "surface Mo bonded to 10 Mo, and to Cl and Hf of the species", "atoms_like_it_with_itself": 3, "bond_lengths_ang": {"Mo": "2.67 to 3.21", "species Cl": [2.57], "species Hf": [3.05]}, "height_over_the_clean_face's_outermost_heavy_atom_ang": 0.1, "binding_energy_eV": {"r²SCAN": 227.77, "RPBE": 227.77, "PBEsol": 227.77}, "shifts": [{"from": "the substrate's own line", "eV": {"r²SCAN": -0.12, "RPBE": -0.13, "PBEsol": -0.12}, "initial-state_part_in_r²SCAN_eV": -0.01, "final-state_part_in_r²SCAN_eV": -0.11}], "in_r²SCAN": {"bader_charge_without_and_with_the_hole_e": [0.09, -0.35], "range_of_the_like_atoms'_initial-state_shifts_from_this_one_eV": [-0.04, 0.03], "correction_for_the_hole's_images_already_included_eV": 0.0}}, {"line": "Mo 3d5/2", "atom": "Mo6", "which_is": "surface Mo bonded to 10 Mo, and to Cl of the species", "atoms_like_it_with_itself": 2, "bond_lengths_ang": {"Mo": "2.66 to 3.14", "species Cl": [2.56]}, "height_over_the_clean_face's_outermost_heavy_atom_ang": 0.0, "binding_energy_eV": {"r²SCAN": 227.72, "RPBE": 227.71, "PBEsol": 227.72}, "shifts": [{"from": "the substrate's own line", "eV": {"r²SCAN": -0.17, "RPBE": -0.19, "PBEsol": -0.18}, "initial-state_part_in_r²SCAN_eV": 0.0, "final-state_part_in_r²SCAN_eV": -0.17}], "in_r²SCAN": {"bader_charge_without_and_with_the_hole_e": [0.11, -0.31], "correction_for_the_hole's_images_already_included_eV": 0.0}}, {"line": "Mo 3d5/2", "atom": "Mo7", "which_is": "surface Mo bonded to 10 Mo, and to Hf of the species", "atoms_like_it_with_itself": 1, "bond_lengths_ang": {"Mo": "2.64 to 3.21", "species Hf": [2.75]}, "height_over_the_clean_face's_outermost_heavy_atom_ang": 0.0, "binding_energy_eV": {"r²SCAN": 227.49, "RPBE": 227.5, "PBEsol": 227.5}, "shifts": [{"from": "the substrate's own line", "eV": {"r²SCAN": -0.4, "RPBE": -0.39, "PBEsol": -0.39}, "initial-state_part_in_r²SCAN_eV": -0.4, "final-state_part_in_r²SCAN_eV": 0.0}], "in_r²SCAN": {"bader_charge_without_and_with_the_hole_e": [-0.26, -0.73], "correction_for_the_hole's_images_already_included_eV": 0.0}}], "agreement_of_the_functionals": {"shifts_whose_sign_they_agree_on": 7, "shifts_whose_sign_they_disagree_on": 0, "their_mean_span": "0.14 eV, or 8% of the shifts' mean size"}, "clean_face's_top_atoms'_binding_energies_in_r²SCAN_eV": ["Mo bonded to 10 Mo, 0.0 Å deep: 227.71", "Mo bonded to 14 Mo, 2.1 Å deep: 228.03"], "structure": {"about": "In Å, with z along the outward normal. The atoms with lines are numbered, and the rest of the species and the slab's nearest atoms follow.", "cell_ang": [[10.891, 0.0, 0.0], [-3.63, 10.268, 0.0], [0.0, 0.0, 21.0]], "atoms": ["Hf1 0.00 0.00 0.00", "Cl2 -2.95 2.53 -0.48", "Cl3 2.08 -1.23 0.25", "Cl4 -1.60 -0.52 1.62", "Mo5 1.03 1.68 -2.34", "Mo6 -4.43 1.66 -2.38", "Mo7 -0.81 -0.95 -2.45", "Cl 0.97 2.23 0.18", "Mo -1.63 1.55 -2.38", "Mo -2.62 4.20 -2.39", "Mo 1.91 -0.93 -2.31", "Mo -1.71 -2.23 -4.59", "Mo -3.51 2.92 -4.54", "Mo -7.10 1.65 -2.43", "Mo 0.13 0.35 -4.58", "Mo 1.93 2.92 -4.56", "Mo -5.34 0.35 -4.57", "Mo -3.52 -0.93 -2.42", "Mo 0.12 -3.51 -2.41", "Mo 0.10 4.24 -2.43", "Mo -5.39 4.26 -2.41", "Mo -2.62 0.36 -4.54", "Mo 1.03 -2.22 -4.56", "Mo -6.23 2.91 -4.55", "Mo -2.59 -3.47 -2.42", "Mo -0.79 2.92 -4.54", "Mo 2.86 4.22 -2.44", "Mo 2.82 0.36 -4.55", "Mo -6.22 -0.92 -2.44"]}, "run_times": ["the ground state of a slab in VASP, in PBEsol and then RPBE and then r²SCAN (69 atoms): 3,858 s on 16 vCPUs (AMD EPYC).", "a core hole of a slab in VASP, in PBEsol and then RPBE and then r²SCAN, 7 runs (69 atoms): 3,135 to 6,513 s each on 16 vCPUs (AMD EPYC)."]}